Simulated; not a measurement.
{"series": "A molecule parts over two of the surface's atoms (the proton's relay: none; the surface: hydroxylated monoclinic ZrO₂(-111), with 4.5 bridging OH per nm²; the atoms to which its halves are drawn: Zr and O)", "what_changes": "the etchant", "about": "These values are gathered from the members' own records, and the series may have further members that aren't given here. A pair of members is compared in the methods that have both. The methods disagree on it if two put it in opposite orders, each by more than any stated margin, and it's otherwise too close to tell if one is within that margin. Signs are counted likewise. A percentage is null where the mean size is within the margin. Agreement between methods doesn't show that they're right.", "quantities": [{"quantity": "the largest rise on the whole way from the reactants to the products, any desorption included, in eV", "methods_and_checks": ["Plane-wave PAW DFT on slabs in VASP 6.6.1, with no zero-point terms. A learned potential proposed the structures, r²SCAN+rVV10 converged them, and any other method is a single point on those. This sort of step hasn't been checked against measurements. Where 17 saddles from the same search were set against experiments, mostly for small molecules on silicon and metals, r²SCAN+rVV10's energy from the gas was off by 0.38 eV on average (70% of their mean size), and too low in 16. These checks, and any counts of repeated searches, are from calculations in our DFT code, another code. The quickest 26 of 28 steps that were searched afresh in both codes had the same sort of outcome, though in one a search found only a part of the path. Their r²SCAN+rVV10 barriers and other energies differed by a mean 0.018 eV (under 2%), and by at most 0.05 eV but for two reaction energies (0.13 and 0.28 eV), whose searches probably found different products. The other 2 weren't compared. RPBE has no dispersion term, so can put a state that dispersion binds, as it does a large adsorbed molecule, far too high. The methods' agreement is therefore also counted without it."], "members": [{"member": "HBr", "note": "No saddle was found. Its own record lists a doubt.", "r²SCAN+rVV10": 0.0}, {"member": "HCl", "note": "No saddle was found. Its own record lists a doubt.", "r²SCAN+rVV10": 0.0}, {"member": "HF", "note": "A path with no barrier was found. The rise from the adsorbed complex is unknown."}]}, {"quantity": "the reaction energy, in eV", "methods_and_checks": ["Plane-wave PAW DFT on slabs in VASP 6.6.1, with no zero-point terms. A learned potential proposed the structures, r²SCAN+rVV10 converged them, and any other method is a single point on those. This sort of step hasn't been checked against measurements. Where 17 saddles from the same search were set against experiments, mostly for small molecules on silicon and metals, r²SCAN+rVV10's energy from the gas was off by 0.38 eV on average (70% of their mean size), and too low in 16. These checks, and any counts of repeated searches, are from calculations in our DFT code, another code. The quickest 26 of 28 steps that were searched afresh in both codes had the same sort of outcome, though in one a search found only a part of the path. Their r²SCAN+rVV10 barriers and other energies differed by a mean 0.018 eV (under 2%), and by at most 0.05 eV but for two reaction energies (0.13 and 0.28 eV), whose searches probably found different products. The other 2 weren't compared. RPBE has no dispersion term, so can put a state that dispersion binds, as it does a large adsorbed molecule, far too high. The methods' agreement is therefore also counted without it."], "members": [{"member": "HBr", "note": "Its own record lists a doubt. Its path ends as Br (on 1 Zr) + H (on 1 O).", "r²SCAN+rVV10": -1.69, "HSE06-D3(BJ)": -1.86, "rev-vdW-DF2": -1.47, "RPBE": -0.84}, {"member": "HCl", "note": "Its own record lists a doubt. Its path ends as Cl (on 1 Zr) + H (on 1 O).", "r²SCAN+rVV10": -1.58, "HSE06-D3(BJ)": -1.68, "rev-vdW-DF2": -1.37, "RPBE": -0.76}, {"member": "HF", "note": "Its own record lists a doubt. Its path ends as F (on 1 Zr) + H (on 1 O). It's to the lowest product found, which is at another bond or site than the path. The path's own is -1.37 eV in r²SCAN+rVV10. The lowest product also has Zr100–O107 and Zr103–O119 parted, which its energy includes.", "r²SCAN+rVV10": -1.48, "HSE06-D3(BJ)": -1.56, "rev-vdW-DF2": -1.3, "RPBE": -1.0}], "agreement": {"margin": 0.03, "all methods but RPBE": {"on_each_member's_sign": {"agree": 3, "disagree": 0}, "on_each_pair's_order": {"agree": 3, "disagree": 0}}, "all methods": {"on_each_member's_sign": {"agree": 3, "disagree": 0}, "on_each_pair's_order": {"agree": 1, "disagree": 2}}, "HSE06-D3(BJ) against r²SCAN+rVV10": {"on_each_member's_sign": {"agree": 3, "disagree": 0}, "on_each_pair's_order": {"agree": 3, "disagree": 0}, "mean_difference": -0.117, "mean_absolute_difference_as_percent_of_the_mean_size": 7.4, "mean_absolute_difference_in_changes_between_members_as_percent_of_their_mean_size": 42.9}, "rev-vdW-DF2 against r²SCAN+rVV10": {"on_each_member's_sign": {"agree": 3, "disagree": 0}, "on_each_pair's_order": {"agree": 3, "disagree": 0}, "mean_difference": 0.203, "mean_absolute_difference_as_percent_of_the_mean_size": 12.8, "mean_absolute_difference_in_changes_between_members_as_percent_of_their_mean_size": 19.0}, "RPBE against r²SCAN+rVV10": {"on_each_member's_sign": {"agree": 3, "disagree": 0}, "on_each_pair's_order": {"agree": 1, "disagree": 2}, "mean_difference": 0.717, "mean_absolute_difference_as_percent_of_the_mean_size": 45.3, "mean_absolute_difference_in_changes_between_members_as_percent_of_their_mean_size": 176.2}}}]}